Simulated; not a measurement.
{"series": "Mg adatoms on faces of Mo", "what_changes": "the face", "about": "These values are gathered from the members' own records, and the series may have further members that aren't given here. A pair of members is compared in the methods that have both. The methods disagree on it if two put it in opposite orders, each by more than any stated margin, and it's otherwise too close to tell if one is within that margin. Signs are counted likewise. A percentage is null where the mean size is within the margin. Agreement between methods doesn't show that they're right.", "quantities": [{"quantity": "barrier for hopping, in the easiest direction, in eV", "methods_and_checks": ["Plane-wave PAW in the DFT code. Sites and paths were searched on a learned potential that was corrected to each member's first method, and were converged in every semilocal one, while any hybrid's values are single points. A barrier for hopping is the highest saddle on the lowest route that was found from the adatom's lowest site to a copy of it, less that site's energy. On flat faces, mostly of metals, r²SCAN+rVV10's barriers have a median error of 26% against 87 measurements, which misses our mark of 20%."], "members": [{"member": "Mo(100)", "note": "Its own record lists a doubt.", "PBEsol": 0.539, "r²SCAN+rVV10": 0.458, "RPBE": 0.442}, {"member": "Mo(110)", "r²SCAN+rVV10": 0.196, "PBEsol": 0.186, "RPBE": 0.173}, {"member": "Mo(211)", "note": "Its own record lists a doubt.", "r²SCAN+rVV10": 0.228, "PBEsol": 0.219, "RPBE": 0.21}], "agreement": {"margin": 0.02, "all methods": {"on_each_member's_sign": {"agree": 3, "disagree": 0}, "on_each_pair's_order": {"agree": 3, "disagree": 0}}, "r²SCAN+rVV10 against PBEsol": {"on_each_member's_sign": {"agree": 3, "disagree": 0}, "on_each_pair's_order": {"agree": 3, "disagree": 0}, "mean_difference": -0.0207, "mean_absolute_difference_as_percent_of_the_mean_size": 10.6, "mean_absolute_difference_in_changes_between_members_as_percent_of_their_mean_size": 25.8}, "RPBE against PBEsol": {"on_each_member's_sign": {"agree": 3, "disagree": 0}, "on_each_pair's_order": {"agree": 3, "disagree": 0}, "mean_difference": -0.0397, "mean_absolute_difference_as_percent_of_the_mean_size": 12.6, "mean_absolute_difference_in_changes_between_members_as_percent_of_their_mean_size": 24.9}}}, {"quantity": "adsorption energy, in eV", "methods_and_checks": ["Plane-wave PAW in the DFT code. Sites and paths were searched on a learned potential that was corrected to each member's first method, and were converged in every semilocal one, while any hybrid's values are single points. An adsorption energy is from the clean slab and the free atom, and is negative where the atom binds. Against 26 measured adsorption energies of metal atoms, nearly all on metals, r²SCAN+rVV10's median error is 26% (0.53 eV; always guessing the measured median gives 15%), and it binds too strongly in 21. That misses our mark of 10%."], "members": [{"member": "Mo(100)", "note": "Its own record lists a doubt.", "PBEsol": -2.42, "r²SCAN+rVV10": -2.449, "RPBE": -1.831}, {"member": "Mo(110)", "r²SCAN+rVV10": -2.307, "PBEsol": -2.198, "RPBE": -1.68}, {"member": "Mo(211)", "note": "Its own record lists a doubt.", "r²SCAN+rVV10": -2.68, "PBEsol": -2.569, "RPBE": -2.003}], "agreement": {"margin": 0.02, "all methods": {"on_each_member's_sign": {"agree": 3, "disagree": 0}, "on_each_pair's_order": {"agree": 3, "disagree": 0}}, "r²SCAN+rVV10 against PBEsol": {"on_each_member's_sign": {"agree": 3, "disagree": 0}, "on_each_pair's_order": {"agree": 3, "disagree": 0}, "mean_difference": -0.083, "mean_absolute_difference_as_percent_of_the_mean_size": 3.5, "mean_absolute_difference_in_changes_between_members_as_percent_of_their_mean_size": 22.1}, "RPBE against PBEsol": {"on_each_member's_sign": {"agree": 3, "disagree": 0}, "on_each_pair's_order": {"agree": 3, "disagree": 0}, "mean_difference": 0.558, "mean_absolute_difference_as_percent_of_the_mean_size": 23.3, "mean_absolute_difference_in_changes_between_members_as_percent_of_their_mean_size": 19.1}}}]}